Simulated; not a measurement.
{"formula": "LiHfF5", "space_group": "C2/c", "property": "refractive index and optical absorption", "method": {"name": "r²SCAN by independent particles, moved to HSE06's gap, without excitons, local fields, phonons or spin–orbit coupling", "program": "dft", "known_error": "In our tests on 54 crystals with direct gaps over 1.2 eV, it missed the refractive index measured below the gap by 3% on average, while Abbe numbers were about a quarter too high, and absorption near the edge was often only half the measured."}, "notes": ["The onsets rest on HSE06's gap, which is too narrow in such halides, and leave out excitons, which lower a real edge and so take back part of that error. In our tests on five, that gap lay from 1.5 eV under the measured edge of absorption to 0.3 above it.", "The remaining notes are on the crystal's structure and ground state.", "The gap of a halide in r²SCAN is typically 25 to 35% too narrow, by our tests."], "caution": "Some of these results are doubtful; see the notes after them.", "values": {"refractive_index_at_long_wavelengths": 1.42, "electronic_permittivity": 2.02, "refractive_index_at_589_nm": 1.43, "refractive_index_at_589_nm_by_polarisation": {"along c": 1.4, "along b": 1.44, "perpendicular to the bc plane": 1.44}, "birefringence_at_long_wavelengths": 0.035, "birefringence_at_589_nm": 0.037, "abbe_number": 89, "onset_of_direct_absorption_at_1_per_μm_eV": 9.46, "onset_above_band_gap_eV": 0.18, "onset_of_direct_absorption_at_10_per_μm_eV": 9.7, "direct_absorption_at_589_nm_per_μm": 0, "efficiency_of_an_ideal_solar_cell_0.5_μm_thick_by_direct_absorption_percent": 0.0}, "structure": {"cell": {"a": 8.366, "b": 7.142, "c": 7.998, "beta": 119.84}, "sites": [["Li", "4e", 0, 0.4287, 0.25], ["Hf", "4a", 0, 0, 0], ["F", "4e", 0, 0.9253, 0.25], ["F", "8f", 0.0318, 0.2632, 0.4465], ["F", "8f", 0.2301, 0.4639, 0.8517]], "relaxed_in": "r²SCAN", "starting_structure": "a calculated one from the Alexandria database"}, "ground_state": {"method": "r²SCAN", "program": "dft", "energy_above_hull_meV_per_atom": 61, "magnetic_order": "none"}, "notes_on_the_results": {"notes": ["Every transition is moved up by 1.58 eV, which makes the least direct gap 9.32 eV, as in HSE06. The band gap in HSE06 is 9.29 eV, and without phonons nothing is absorbed between the two.", "The transition across r²SCAN's least direct gap, at Γ, is forbidden or nearly so: its Kane energy 2|p|²/m is under 0.01 eV. The first transition at that point whose mean Kane energy is 1 eV or more lies 0.45 eV higher.", "Some polarisation reaches 1 per μm at 9.39 eV, and at 9.72 eV all of them do, a spread of 0.33 eV. The first polarisation lies at 46° from a and the last at 14° from c, 87° apart.", "Up to 16 eV, the mean ε₂, smoothed by 0.1 eV, has peaks of 3.8 at 10.7 eV, 1.6 at 11.7 eV, 1.1 at 12.7 eV and 2.2 at 15.1 eV.", "Spin–orbit coupling, which is left out, narrows the least direct gap by 0.09 eV, and may move the onsets by as much.", "The remaining notes are on the crystal's structure and ground state.", "Learned potentials relaxed some other structures of this formula and put them higher, and DFT didn't calculate them, so one may still be lower."]}, "run_times": {"this_property": ["HSE06 single point with band energies (14 atoms, 32 k-points, bands at 5 k-points): 18 s on 16 vCPUs (Intel Xeon).", "r²SCAN single point with independent-particle optics (14 atoms, 75 k-points, 128 bands, k·p interpolation between the k-points): 36 s on 4 vCPUs (AMD EPYC).", "r²SCAN single point with independent-particle optics (14 atoms, 75 k-points, 1 k-point for the optics, 46 empty bands): 16 s on 4 vCPUs (AMD EPYC).", "Together these used 8.3 vCPU-minutes."]}}